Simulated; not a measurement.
{"formula": "CuSeS", "space_group": "Pmn2_1", "property": "orbital make-up of the electronic states", "method": {"name": "r²SCAN, with Löwdin's projections of the states", "program": "our DFT code", "known_error": "In our tests on 61 crystals, our DFT code and VASP agreed within 0.05 eV on a centre and 1 point on a share nine times in ten, but another choice of orbitals often changes a share by 10 to 60% of itself, and typically moves a centre by 0.1 eV, or by 0.3 for an early metal's d and 0.7 for a metal's p."}, "notes": ["Our DFT code projects the states on free atoms' orbitals, made orthogonal by Löwdin's method, and our own script averages over energy, so counts and shares are approximate.", "A shell's centre is the mean energy of the middle 80% of its filled states, over all its element's atoms, and its marks are the means around their 10% and 90% points. Its count includes its share of the bonds, so a formally empty shell has one too.", "Energies are from the Fermi level, and states are counted down to −12 eV, or −17 for Se 4p and S 3p. A shell may have gaps between its marks, so its centre is a mean and needn't be a level. Weight in a distant band can pull a mark far out, and the centre too.", "Densities of states are of both spins, and are converged to about 5%, except beside narrow peaks and in dips. Those at the Fermi level are averaged over about 0.1 eV, so beside a steep edge they take in its tail.", "The rest of the states lies in shells that aren't named, such as most elements' outer s, or in no orbital, as between the atoms. Most metals' empty p shells aren't projected on, so their neighbours' counts and shares take in part of that weight.", "These states are calculated without spin–orbit coupling, which would split Se 4p."], "structure": {"cell": {"a": 3.662, "b": 6.047, "c": 4.862}, "sites": [["Cu", "2a", 0, 0.2276, 0], ["Se", "2a", 0, 0.6411, 0.1686], ["S", "2a", 0, 0.8604, 0.8099]], "relaxed_in": "r²SCAN", "starting_structure": "a calculated one from the Open Quantum Materials Database"}, "values": {"filled_shells": {"Cu 3d": {"electrons_per_atom": 9.6, "centre_eV": -2.77, "lower_mark_eV": -4.2, "upper_mark_eV": -1.4}, "Se 4p": {"electrons_per_atom": 4.3, "centre_eV": -3.98, "lower_mark_eV": -7.5, "upper_mark_eV": -0.8}, "S 3p": {"electrons_per_atom": 4.5, "centre_eV": -4.35, "lower_mark_eV": -7.3, "upper_mark_eV": -1.1}}, "states_at_the_fermi_level_per_eV_per_atom": 0.45, "mean_states_per_eV_per_atom_in_ranges_from_the_fermi_level": {"−1.5 to 0 eV": 0.62, "−0.3 to 0 eV": 0.49, "0 to 0.3 eV": 0.43, "0 to 1.5 eV": 0.22}, "shares_at_the_fermi_level_percent": {"Se 4p": 38, "S 3p": 29, "Cu 3d": 28, "the rest": 5}, "states_at_the_fermi_level_per_eV_per_atom_of_its_element": {"Cu 3d": 0.38, "Se 4p": 0.52, "S 3p": 0.39}}, "ground_state": {"method": "r²SCAN", "program": "our DFT code", "energy_above_hull_meV_per_atom": 49, "magnetic_order": "none"}, "notes_on_the_results": {"notes": ["Within 1.5 eV of the Fermi level the density of states, per eV and atom and averaged over about 0.1 eV, is highest (0.85) at −1.35 eV. It stays above half of that from −1.68 to +0.18 eV, which reaches beyond those 1.5 eV. Unaveraged, it is under 0.002, as in a gap or a very light band, from about +1.18 to +1.48 eV."]}, "run_times": {"this_property": ["Our DFT code, r²SCAN single point with density of states (6 atoms, 420 k-points, 2,772-point k-mesh for the density of states): 25 s on 16 vCPUs (AMD EPYC)."]}}